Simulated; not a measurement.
{"material": "amorphous SiO₂/largely crystalline HfO₂ with an oxide layer of 75% Ca and 25% Ti", "family": "dipole layers between amorphous silica and largely crystalline hafnia", "design": {"dopant": "Ti", "codopant": "Ca", "share": 75}, "added_cations_1e14_per_cm2": {"Ca": 5.44, "Ti": 1.81}, "method": "Learned potentials made this structure. NEP89 quenched the two films, and PET-MAD relaxed them, and then, with every mass set to 25 u, melted the middle of the stack at 5000 K, held it at 3200 K for 4.5 ps, cooled it to 1400 K in 9 ps and then to 100 K, and relaxed it. r²SCAN at 500 eV (PAW, Γ point, dipole correction) then relaxed it for up to 12 steps, towards 0.12 eV/Å. Atoms tagged 0 stayed where the potentials put them, and those tagged 2 moved as one body. The undoped stacks' and crystalline oxides' values were calculated beforehand in the DFT code, with the same PAW files. A threshold shift is the vacuum step of a blank, which is the same stack with a layer of HfO₂, less this stack's.", "check_against_measurements": "This method missed its check: for six elements, differences between mean shifts were 0.32 V off, where 0.25 was allowed and predicting no change gives 0.44. That supports a large change's direction, and not its size. The other quantities are unchecked. No measured shift was compared for Ca. Measured with Ti alone, in other stacks: about +0.25 V for 1 nm of its oxide (Maeng et al., Applied Physics Letters 96, 082905, 2010).", "limits": "There is no silicon channel, gate metal or fixed charge, and the layer was put at the interface by hand. The potentials have no explicit long-range electrostatics. PET-MAD's energies favour large dipoles more than r²SCAN's do, so it probably exaggerates differences between layers. The slab's free faces can set its gap. The melt's height is fixed by an assumed volume for each oxide, which the added thickness mostly repeats.", "note": "This is one small glass. Its step scatters from glass to glass by 0.6 to 1.2 V, depending on the layer, so only the mean of many is a prediction. A state's shares are as the DFT code divides it among the atoms, and another division would give other shares.", "zero_of_the_shifts": "The blank only adds HfO₂ to HfO₂, which should shift nothing, yet its vacuum step lies 0.26 ± 0.05 V from that of the stack with no layer, for an unknown cause. So the zero of these shifts is unsure by about that much, and those from the blank were mostly more negative than the measured ones.", "threshold_shift_of_all_cells_V": {"mean": -0.563, "standard_error": 0.072, "cells": 128, "mean_from_the_stack_with_no_layer": -0.298}, "r2SCAN": {"vacuum_step_hafnia_less_silica_eV": -0.358, "slab_gap_eV": 3.462, "highest_filled_state_shares": {"O": 0.96, "Si": 0.0, "Hf": 0.04, "Ca": 0.0, "Ti": 0.0}, "lowest_empty_state_shares": {"O": 0.2, "Si": 0.01, "Hf": 0.02, "Ca": 0.02, "Ti": 0.76}, "threshold_shift_V": -0.618, "largest_force_left_eV_per_angstrom": 0.112, "dopants": {"Ca": {"effective_coordination_number": 4.82, "oxygen_bond_angstrom": 2.387, "share_of_its_oxygens_on_Si": 0.52, "share_of_its_oxygens_on_Hf": 0.6}, "Ti": {"effective_coordination_number": 4.25, "oxygen_bond_angstrom": 1.859, "share_of_its_oxygens_on_Si": 0.33, "share_of_its_oxygens_on_Hf": 0.56}}, "Si_O_Si_bridges": 42, "oxygens_on_one_Si": 12, "O_O_bonds": 0}, "structure_from_the_learned_potentials": {"cell_angstrom": [10.5, 10.5, 29.0], "elements": "O O O O O O Si O Si Si Si O O O O O Si Si Si O O O O O O Si Si Si O O O Si O O O O Si O O O O Si O O O O Si Si O O Si Si O O Si O O O O O Si Si Si Si O O O Si O O O Si O O Hf O O Hf O Hf O O O Hf O Hf O O O O Hf O Hf Hf Hf Hf O O O O O O Hf O O O Hf O Hf O O O O Hf O O Hf Hf O O O Hf O O Hf O Hf O O O Hf Hf O O O Hf Hf O O O O Hf O O Ca O Ca O O O Ti O Ti O O O Ca Ca Ca O O Ca", "tags": "101110011011010001010010011000100001011110010000100011110011111001010101211122122221221112212111211211222111121122221212211221122111221221112221111111111111111111", "positions_angstrom": [[7.904, 2.76, 9.965], [5.072, 6.774, 6.664], [7.418, 5.601, 10.254], [8.855, 4.135, 12.028], [1.649, 5.712, 13.391], [7.881, 7.636, 6.327], [1.552, 8.604, 6.669], [6.472, 0.231, 14.801], [4.066, 5.345, 9.989], [4.148, 9.952, 6.502], [8.05, 9.288, 11.1], [2.789, 5.557, 10.958], [2.979, 3.093, 6.571], [4.788, 9.893, 12.712], [3.766, 5.393, 8.394], [9.77, 1.144, 8.758], [4.413, 2.364, 6.803], [5.48, 9.562, 14.191], [8.202, 1.289, 9.162], [4.765, 3.978, 10.536], [1.189, 4.68, 8.153], [5.832, 3.13, 6.495], [2.545, 0.722, 13.063], [2.469, 7.542, 7.534], [9.342, 5.638, 5.606], [2.189, 4.743, 12.249], [3.858, 0.622, 12.138], [9.357, 4.074, 6.052], [6.7, 7.83, 8.518], [0.802, 9.751, 7.533], [5.048, 6.606, 10.251], [0.252, 5.694, 9.014], [4.373, 0.968, 5.954], [9.897, 6.681, 8.013], [2.63, 5.498, 6.071], [6.884, 8.148, 11.05], [3.447, 0.871, 8.956], [9.073, 9.634, 15.354], [0.847, 9.782, 10.048], [4.966, 1.848, 12.241], [0.81, 6.88, 10.01], [7.42, 2.819, 6.774], [1.883, 1.278, 8.772], [0.107, 3.042, 13.935], [0.444, 3.66, 5.964], [4.423, 2.023, 8.391], [1.805, 4.212, 6.696], [0.62, 0.262, 8.772], [9.294, 8.476, 10.486], [3.784, 10.035, 8.094], [9.432, 7.019, 6.473], [6.34, 7.835, 6.941], [8.256, 9.877, 12.594], [9.796, 4.657, 9.754], [6.574, 7.021, 9.938], [1.039, 3.74, 11.676], [8.34, 2.939, 5.366], [7.462, 1.465, 7.708], [4.202, 9.294, 15.126], [3.648, 0.506, 10.528], [4.861, 3.477, 12.109], [10.197, 3.145, 12.355], [9.787, 2.906, 15.356], [3.541, 6.37, 7.119], [8.438, 3.956, 7.45], [7.677, 0.086, 10.111], [2.795, 9.296, 5.796], [8.401, 4.27, 10.409], [5.598, 9.187, 6.376], [8.933, 7.329, 13.053], [0.24, 7.899, 5.93], [0.401, 8.316, 10.685], [7.712, 3.097, 21.615], [3.74, 10.049, 17.828], [1.388, 5.508, 15.507], [9.695, 1.691, 11.955], [7.711, 10.098, 21.616], [3.873, 1.343, 22.113], [8.896, 1.258, 19.95], [1.208, 6.592, 23.208], [7.755, 1.345, 23.573], [10.24, 6.594, 21.814], [10.239, 3.094, 21.816], [7.601, 3.604, 19.208], [2.502, 4.843, 23.584], [1.208, 3.092, 23.208], [0.989, 0.217, 18.64], [1.663, 8.289, 18.143], [7.933, 5.134, 17.749], [7.755, 4.844, 23.571], [6.462, 3.092, 23.202], [3.667, 8.226, 20.035], [9.125, 4.843, 22.1], [2.608, 3.93, 17.974], [3.259, 8.358, 16.696], [8.059, 6.624, 19.404], [0.062, 1.342, 23.629], [3.512, 5.147, 19.515], [9.133, 10.199, 17.79], [5.316, 1.342, 23.634], [8.382, 2.387, 17.644], [6.016, 2.526, 19.276], [1.208, 10.092, 23.209], [0.061, 4.844, 23.63], [2.462, 6.596, 21.627], [8.351, 2.218, 14.951], [7.949, 0.659, 16.328], [9.102, 4.916, 20.016], [4.902, 1.216, 18.371], [10.238, 10.092, 21.817], [6.613, 8.131, 19.366], [3.704, 1.046, 19.95], [4.986, 10.092, 21.821], [6.462, 6.591, 23.202], [2.502, 1.346, 23.585], [5.315, 8.341, 23.633], [4.896, 6.69, 19.347], [9.125, 1.343, 22.101], [1.057, 3.086, 18.765], [2.46, 3.097, 21.625], [7.713, 6.596, 21.615], [0.057, 8.83, 16.864], [4.549, 7.115, 17.519], [2.503, 8.345, 23.582], [3.874, 8.342, 22.111], [9.108, 8.402, 20.036], [10.23, 1.686, 18.417], [5.315, 4.842, 23.633], [7.754, 8.344, 23.57], [3.837, 2.377, 17.248], [2.558, 9.905, 19.47], [7.861, 9.868, 19.445], [0.061, 8.341, 23.63], [4.986, 3.092, 21.821], [6.628, 0.163, 17.833], [6.462, 10.091, 23.203], [9.126, 8.342, 22.1], [9.85, 4.469, 15.824], [1.576, 5.584, 17.56], [6.399, 5.346, 19.622], [4.986, 6.592, 21.819], [3.873, 4.842, 22.112], [2.46, 10.098, 21.626], [9.198, 7.35, 17.82], [7.294, 5.798, 13.18], [0.053, 1.78, 16.267], [2.408, 1.396, 15.586], [2.188, 3.731, 15.919], [1.539, 9.534, 15.718], [2.788, 6.91, 15.402], [8.206, 8.376, 14.149], [10.481, 7.082, 15.75], [8.898, 6.056, 16.477], [6.198, 3.941, 12.819], [3.459, 3.885, 12.821], [7.772, 6.694, 15.283], [0.316, 0.03, 12.914], [7.381, 1.662, 12.896], [1.344, 6.453, 19.599], [0.966, 8.494, 12.169], [6.343, 8.226, 13.885], [2.601, 8.048, 13.543]]}, "structure_after_r2SCAN": {"cell_angstrom": [10.5, 10.5, 29.0], "elements": "O O O O O O Si O Si Si Si O O O O O Si Si Si O O O O O O Si Si Si O O O Si O O O O Si O O O O Si O O O O Si Si O O Si Si O O Si O O O O O Si Si Si Si O O O Si O O O Si O O Hf O O Hf O Hf O O O Hf O Hf O O O O Hf O Hf Hf Hf Hf O O O O O O Hf O O O Hf O Hf O O O O Hf O O Hf Hf O O O Hf O O Hf O Hf O O O Hf Hf O O O Hf Hf O O O O Hf O O Ca O Ca O O O Ti O Ti O O O Ca Ca Ca O O Ca", "tags": "101110011011010001010010011000100001011110010000100011110011111001010101211122122221221112212111211211222111121122221212211221122111221221112221111111111111111111", "positions_angstrom": [[7.888, 2.757, 9.95], [5.072, 6.774, 6.664], [7.446, 5.588, 10.266], [8.948, 4.015, 11.99], [1.538, 5.613, 13.252], [7.881, 7.636, 6.327], [1.552, 8.604, 6.669], [6.508, 0.176, 14.666], [4.09, 5.33, 9.972], [4.148, 9.952, 6.502], [8.046, 9.287, 11.038], [2.793, 5.544, 10.902], [2.979, 3.093, 6.571], [4.876, 9.862, 12.578], [3.766, 5.393, 8.394], [9.77, 1.144, 8.758], [4.413, 2.364, 6.803], [5.537, 9.495, 14.049], [8.202, 1.289, 9.162], [4.773, 3.945, 10.479], [1.189, 4.68, 8.153], [5.832, 3.13, 6.495], [2.599, 0.632, 13.048], [2.469, 7.542, 7.534], [9.342, 5.638, 5.606], [2.193, 4.678, 12.15], [3.888, 0.577, 12.098], [9.357, 4.074, 6.052], [6.7, 7.83, 8.518], [0.802, 9.751, 7.533], [5.073, 6.581, 10.244], [0.252, 5.694, 9.014], [4.373, 0.968, 5.954], [9.897, 6.681, 8.013], [2.63, 5.498, 6.071], [6.873, 8.171, 11.012], [3.447, 0.871, 8.956], [9.192, 9.589, 15.126], [0.897, 9.747, 10.002], [4.956, 1.829, 12.204], [0.783, 6.877, 10.027], [7.42, 2.819, 6.774], [1.883, 1.278, 8.772], [0.244, 2.785, 13.754], [0.444, 3.66, 5.964], [4.423, 2.023, 8.391], [1.805, 4.212, 6.696], [0.62, 0.262, 8.772], [9.273, 8.517, 10.351], [3.784, 10.035, 8.094], [9.432, 7.019, 6.473], [6.34, 7.835, 6.941], [8.283, 9.838, 12.536], [9.8, 4.636, 9.725], [6.592, 7.01, 9.944], [1.129, 3.611, 11.518], [8.34, 2.939, 5.366], [7.462, 1.465, 7.708], [4.253, 9.224, 14.964], [3.652, 0.483, 10.503], [4.88, 3.452, 12.05], [10.295, 2.979, 12.188], [9.87, 2.792, 15.148], [3.541, 6.37, 7.119], [8.438, 3.956, 7.45], [7.63, 0.108, 10.102], [2.795, 9.296, 5.796], [8.42, 4.251, 10.403], [5.598, 9.187, 6.376], [8.9, 7.226, 12.857], [0.24, 7.899, 5.93], [0.362, 8.34, 10.665], [7.762, 3.013, 21.388], [3.794, 9.973, 17.604], [1.471, 5.431, 15.347], [9.754, 1.554, 11.759], [7.761, 10.014, 21.388], [3.923, 1.259, 21.885], [8.969, 1.164, 19.726], [1.258, 6.508, 22.98], [7.806, 1.261, 23.345], [10.29, 6.51, 21.586], [10.289, 3.01, 21.588], [7.683, 3.501, 19.0], [2.553, 4.759, 23.356], [1.258, 3.008, 22.981], [1.008, -0.027, 18.284], [1.788, 8.135, 17.918], [8.052, 5.038, 17.529], [7.805, 4.761, 23.343], [6.513, 3.008, 22.975], [3.743, 8.16, 19.799], [9.175, 4.76, 21.873], [2.668, 3.823, 17.793], [3.378, 8.225, 16.521], [8.136, 6.53, 19.19], [0.112, 1.259, 23.401], [3.576, 5.054, 19.302], [9.145, 10.082, 17.572], [5.366, 1.258, 23.406], [8.467, 2.282, 17.42], [6.097, 2.431, 19.056], [1.259, 10.008, 22.981], [0.111, 4.76, 23.402], [2.512, 6.512, 21.399], [8.431, 2.124, 14.73], [7.994, 0.577, 16.134], [9.173, 4.831, 19.799], [4.955, 1.136, 18.166], [10.288, 10.008, 21.59], [6.675, 8.023, 19.141], [3.738, 0.962, 19.72], [5.036, 10.009, 21.593], [6.512, 6.508, 22.974], [2.553, 1.262, 23.357], [5.365, 8.258, 23.406], [4.972, 6.586, 19.153], [9.176, 1.259, 21.873], [1.179, 2.854, 18.563], [2.51, 3.013, 21.398], [7.763, 6.513, 21.388], [0.17, 8.785, 16.719], [4.669, 6.991, 17.312], [2.553, 8.261, 23.355], [3.925, 8.258, 21.883], [9.156, 8.33, 19.816], [10.299, 1.526, 18.199], [5.365, 4.759, 23.406], [7.805, 8.26, 23.342], [3.929, 2.313, 17.045], [2.62, 9.807, 19.24], [7.89, 9.773, 19.235], [0.111, 8.258, 23.403], [5.036, 3.009, 21.593], [6.675, 0.077, 17.637], [6.512, 10.008, 22.975], [9.176, 8.259, 21.872], [9.904, 4.379, 15.518], [1.545, 5.424, 17.411], [6.478, 5.241, 19.37], [5.037, 6.508, 21.591], [3.923, 4.758, 21.884], [2.51, 10.015, 21.399], [9.387, 7.234, 17.677], [7.48, 5.575, 13.266], [0.119, 1.666, 16.071], [2.513, 1.33, 15.405], [2.258, 3.646, 15.741], [1.593, 9.412, 15.461], [2.899, 6.79, 15.212], [8.258, 8.29, 14.001], [10.602, 7.017, 15.576], [9.051, 5.989, 16.323], [6.26, 3.872, 12.701], [3.498, 3.907, 12.771], [7.888, 6.703, 15.204], [0.208, -0.006, 13.159], [7.405, 1.621, 12.707], [1.349, 6.367, 19.398], [0.824, 8.54, 12.18], [6.398, 8.156, 13.791], [2.509, 8.103, 13.481]]}, "run_times": ["melt and quench of 2 cells with the learned potential PET-MAD, 64 runs (162 atoms): 3,599 to 6,695 s each on 4 vCPUs (AMD EPYC, Intel Xeon).", "r²SCAN relaxation, 128 runs (162 atoms): 122 to 796 s each on 16 vCPUs (AMD EPYC, Intel Xeon).", "HSE06 single point, 4 runs (162 atoms): 448 to 781 s each on 16 vCPUs (AMD EPYC, Intel Xeon)."]}